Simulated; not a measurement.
{"formula": "MnPd5Zn6", "space_group": "Immm", "property": "electric field gradients and quadrupole couplings", "method": {"name": "r²SCAN", "program": "our DFT code", "known_error": "In our tests on 74 crystals, none a known magnet or with a U, 83 quadrupole couplings lay typically 10% from the measured ones, but small ones can be far off, and in four salts with nearly degenerate d orbitals Fe's Mössbauer splittings were mostly 1.6 to 3 times too large."}, "notes": ["The gradients are for atoms at rest. Vzz is the tensor's principal value of largest size. A coupling is the size of eQVzz/h, for the isotope's tabulated quadrupole moment Q (Stone, IAEA, INDC(NDS)-0833, 2021). A site's number counts its element's sites in the structure's order.", "The gradients are those of the magnetic state, whose order, uneven filling of the orbitals or slight distortion can give a site a gradient or an asymmetry that the structure's symmetry forbids. Where it makes a site's atoms differ, the largest is given. An NQR line leaves out the hyperfine field of that order, which would split it.", "The remaining notes are on the crystal's structure and ground state.", "r²SCAN can give a metal moments that are too large, or that the real one lacks, and can choose the wrong order."], "caution": "Some of these results are doubtful; see the notes after them.", "structure": {"cell": {"a": 4.027, "b": 6.918, "c": 12.098}, "sites": [["Mn", "2a", 0, 0, 0], ["Pd", "2d", 0.5, 0, 0.5], ["Pd", "4i", 0, 0, 0.3282], ["Pd", "4j", 0.5, 0, 0.155], ["Zn", "4h", 0, 0.2359, 0.5], ["Zn", "8l", 0, 0.2576, 0.17]], "relaxed_in": "r²SCAN", "starting_structure": "a calculated one from the Alexandria database"}, "values": {"sites": {"Mn": {"Vzz_1e21_V_per_m2": 4.57, "asymmetry": 0.37, "Vzz_axis": "along b", "isotope": "55Mn", "quadrupole_coupling_size_MHz": 36.5, "highest_NQR_line_MHz": 10.7}, "Pd1": {"Vzz_1e21_V_per_m2": 4.25, "asymmetry": 0.4, "isotope": "105Pd", "quadrupole_coupling_size_MHz": 67.9, "highest_NQR_line_MHz": 19.8}, "Pd2": {"Vzz_1e21_V_per_m2": 4.97, "asymmetry": 0.26, "isotope": "105Pd", "quadrupole_coupling_size_MHz": 79.3, "highest_NQR_line_MHz": 23.5}, "Pd3": {"Vzz_1e21_V_per_m2": 4.37, "asymmetry": 0.3, "isotope": "105Pd", "quadrupole_coupling_size_MHz": 69.7, "highest_NQR_line_MHz": 20.6}, "Zn1": {"Vzz_1e21_V_per_m2": -1.92, "asymmetry": 0.87, "isotope": "67Zn", "quadrupole_coupling_size_MHz": 5.68, "highest_NQR_line_MHz": 1.53}, "Zn2": {"Vzz_1e21_V_per_m2": -2.33, "asymmetry": 0.54, "isotope": "67Zn", "quadrupole_coupling_size_MHz": 6.88, "highest_NQR_line_MHz": 1.96}}}, "ground_state": {"method": "r²SCAN", "program": "our DFT code", "energy_above_hull_meV_per_atom": 7, "magnetic_order": "ferromagnetic", "kind_of_order_is_decided_in_this_method": false}, "notes_on_the_results": {"notes": ["By Löwdin's projections, Mn's d orbitals hold 5.64 electrons, and dxy + dx²−y² − (dxz + dyz)/2 − dz² is +0.05, with z along the axis of Vzz. These counts move charge from anions to cations, so they compare only between sites with like neighbours, and to about 0.03 electron. A positive imbalance makes Vzz more positive, but uneven p orbitals, which aren't counted, often outweigh it.", "The gradient at Pd1, Pd2 and Pd3 is what is left of large parts that cancel. In our repeats of gradients over 0.3 × 10²¹ V/m² that passed our other checks, our DFT code's and VASP's sizes differed by over a quarter at 3 of 36 sites of Pd and 12 of 55 of Pt.", "At Pd1, Pd2, Pd3, Zn1 and Zn2, a coarser mesh of k-points may change the gradient by up to a quarter, or by 0.04 × 10²¹ V/m² where it is small.", "Where the asymmetry is near 1, Vzz's sign and axis say little.", "The remaining notes are on the crystal's structure and ground state.", "The magnetic order is undecided, since the lowest states are too close to rank with confidence."]}, "run_times": {"this_property": ["Our DFT code, r²SCAN single point with electric field gradients, 2 runs (12 atoms, spin-polarised): 27 s (480 k-points) and 71 s (1,152 k-points) on 16 vCPUs (AMD EPYC).", "Our DFT code, r²SCAN single point (12 atoms, 480 k-points, spin-polarised): 44 s on 16 vCPUs (AMD EPYC).", "Together these used 38 vCPU-minutes."]}}